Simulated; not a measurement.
{"material": "amorphous As₉Se₉₁", "family": "selector and phase-change alloys", "design": {"base": "Se", "second": "As", "second_percent": 9, "third": null, "third_percent": 0, "fourth": null, "fourth_percent": 0}, "nominal_atomic_percent": {"As": 9.0, "Se": 91.0}, "method": "One cell of this glass, which learned potentials quenched from the melt and DFT then relaxed. One cell's values scatter about the glass's. The melts were cooled under a load, which was chosen to bring six trial glasses near their measured densities. So fast a quench leaves more disorder than a real glass has, and the composition may really crystallise or unmix. VASP then calculated the cells in r²SCAN+rVV10 at one k-point, without spin. A cell counts as relaxed if no force is over 0.15 eV/Å. A learned potential proposes how the ions follow a strain or a field, and directions in which it slides are pinned. That can leave one cell's modulus a fifth too high. The moduli are Voigt's averages, an upper bound. Neighbours are counted within 0.4 Å of the sum of their covalent radii but not across four-membered rings, and their means are over the atoms. The mean bond length averages each kind of bond's median. The formation energy is from the elements' crystals and molecules, whose runs had their own cutoff and k-meshes, with no correction. The electrons' responses are plain r²SCAN's. The spectrum is of independent electrons on a finer mesh, with the empty bands raised by HSE06's shift. Tauc's line is fitted where α is 100,000 to 400,000 per cm. The index is at 1550 nm, from that spectrum alone. The index leaves out the defects' absorption, below the Tauc gap or under 0.25 eV in r²SCAN. A nearly gapless cell's index can be a fifth from the others'.", "check_against_measurements": {"summary": "Against measurements on chalcogenide films and glasses, this method's mean error, and its root-mean-square error in a change, were: density 3% low and 4% (32 cases, and 1 with no value); Young's modulus 14% low and 20% (32 cases); index 7% high and 11% (18 cases); dielectric constant κ 4% high and 24% (8 cases, and 2 with no value); Tauc gap 22% low and 29% (27 cases). Over amorphous materials of all sorts, they were 1% high and 2% for 50 bond lengths, and 1% high and 13% for 53 coordination numbers. Between like materials the Tauc gap did no better than predicting no change. There were too few cases to judge dielectric constant κ. No formation energy or thermal conductivity was compared.", "properties": {"density": {"bar": "met", "least_change_taken_as_resolved": "10%"}, "Young's modulus": {"bar": "missed, with an error in a change of 20%, against a bar of 13% and 44% for predicting no change", "least_change_taken_as_resolved": "22%"}, "refractive index": {"bar": "missed, with an error in a change of 11%, against a bar of 3.5% and 22% for predicting no change", "least_change_taken_as_resolved": "13%"}, "mean bond length": {"bar": "missed, with an error in a change of 2.7% among films, against a bar of 2% and 22% for predicting no change", "least_change_taken_as_resolved": "4%"}, "mean coordination number": {"bar": "missed, with an error in a change of 13% (15% among films), against a bar of 10% and 69% for predicting no change", "least_change_taken_as_resolved": "17%"}}, "failed": {"Tauc gap, between like materials": "an error in a change of 29%, against a bar of 9% and 24% for predicting no change"}}, "atoms_in_the_cell": {"As": 10, "Se": 93}, "density_g_per_cm3": 4.266, "youngs_modulus_gpa": 13.547, "mean_coordination": 2.097, "mean_bond_length_angstrom": 2.376, "formation_energy_ev_per_atom": 0.063, "bulk_modulus_gpa": 10.983, "shear_modulus_gpa": 5.233, "failures": [], "structure_from_the_learned_potential": {"cubic_cell_side_angstrom": 14.654, "positions_angstrom": {"As": [[7.961, 3.165, 0.995], [7.1, 9.764, 1.742], [4.606, 14.38, 3.427], [3.988, 10.26, 8.784], [1.162, 6.907, 7.027], [12.53, 10.606, 3.074], [8.774, 13.083, 13.073], [7.651, 1.811, 6.765], [7.718, 7.78, 8.499], [7.236, 13.047, 5.459]], "Se": [[9.967, 7.806, 7.601], [4.959, 6.937, 0.705], [2.553, 9.699, 0.214], [0.287, 0.534, 7.647], [5.897, 4.808, 7.409], [13.852, 2.554, 7.551], [13.493, 6.288, 7.339], [10.126, 11.405, 8.121], [8.695, 9.598, 3.61], [0.826, 8.584, 3.761], [11.684, 4.142, 4.789], [7.703, 5.991, 10.156], [3.95, 1.806, 4.469], [13.721, 11.875, 14.468], [12.557, 13.12, 10.004], [9.882, 5.133, 10.109], [2.243, 13.473, 10.384], [10.659, 11.952, 5.931], [9.695, 2.025, 8.046], [13.58, 4.967, 0.386], [0.69, 7.309, 12.812], [3.296, 13.739, 8.211], [7.737, 14.534, 3.824], [0.664, 11.551, 5.719], [6.676, 0.151, 10.603], [7.646, 14.237, 7.581], [10.516, 11.423, 12.497], [11.533, 0.895, 2.856], [3.639, 10.173, 11.169], [0.439, 10.327, 9.162], [1.344, 0.241, 1.768], [4.241, 7.889, 8.449], [1.442, 3.849, 12.561], [6.877, 1.178, 12.666], [3.949, 12.473, 11.583], [0.069, 3.489, 9.62], [11.164, 9.372, 8.841], [3.674, 4.979, 10.594], [1.242, 7.816, 0.408], [3.785, 5.205, 14.277], [7.344, 9.934, 5.51], [11.989, 13.981, 6.224], [11.94, 5.986, 13.706], [1.207, 6.442, 4.674], [2.884, 7.149, 10.301], [6.828, 11.747, 13.518], [13.379, 11.063, 10.641], [6.279, 10.971, 8.582], [12.136, 13.379, 0.635], [14.536, 11.332, 1.947], [2.192, 4.728, 7.367], [4.64, 8.075, 3.906], [9.104, 1.131, 1.022], [10.813, 11.814, 1.792], [11.755, 1.624, 11.086], [12.24, 8.383, 2.159], [10.19, 9.68, 13.996], [4.082, 4.929, 5.935], [2.345, 13.395, 3.254], [14.002, 10.194, 7.075], [13.126, 7.907, 12.739], [13.385, 6.889, 9.616], [3.953, 3.087, 2.504], [2.3, 9.985, 4.959], [4.739, 13.125, 5.444], [5.593, 4.711, 3.038], [10.469, 2.164, 4.473], [1.998, 13.997, 14.364], [13.135, 14.275, 4.284], [14.331, 3.027, 14.009], [7.013, 12.116, 1.203], [10.237, 6.063, 4.362], [12.007, 7.537, 4.379], [6.181, 7.922, 5.819], [9.565, 7.937, 12.462], [7.536, 9.608, 10.028], [8.813, 6.602, 1.148], [2.62, 1.222, 7.668], [7.518, 3.466, 3.393], [13.006, 4.689, 10.55], [4.541, 8.755, 13.946], [8.693, 2.655, 12.398], [5.121, 10.16, 3.017], [5.944, 2.648, 8.311], [8.438, 13.179, 10.724], [7.806, 7.003, 13.726], [10.512, 1.501, 13.305], [13.473, 0.165, 11.476], [3.552, 0.869, 13.481], [9.93, 4.562, 0.89], [2.218, 1.795, 11.775], [5.166, 4.815, 12.413], [10.173, 4.317, 7.928]]}}, "structure_relaxed_by_dft": {"cubic_cell_side_angstrom": 14.66, "positions_angstrom": {"As": [[8.2, 2.868, 1.32], [7.16, 9.662, 1.752], [4.614, 14.249, 3.499], [4.06, 10.297, 8.893], [1.206, 6.926, 6.862], [12.195, 10.729, 3.03], [9.047, 12.775, 13.125], [7.389, 1.82, 6.788], [7.658, 7.817, 8.616], [7.11, 12.974, 5.793]], "Se": [[9.898, 7.907, 7.629], [4.957, 6.882, 0.718], [2.686, 9.736, 0.075], [0.03, 0.669, 7.568], [5.981, 4.982, 7.227], [13.845, 2.803, 7.417], [13.538, 6.361, 7.238], [10.043, 11.521, 8.288], [8.736, 9.464, 3.676], [0.731, 8.58, 3.651], [11.707, 4.323, 4.723], [7.687, 5.896, 10.132], [3.927, 1.691, 4.478], [13.873, 11.714, 14.556], [12.43, 13.118, 10.14], [9.896, 5.141, 10.006], [2.013, 13.496, 10.507], [10.399, 11.985, 6.05], [9.61, 2.087, 7.858], [13.708, 5.094, 0.525], [0.71, 7.334, 12.756], [2.893, 13.598, 8.27], [7.8, 14.253, 4.049], [0.629, 11.546, 5.642], [6.662, 0.024, 11.308], [7.178, 14.38, 7.849], [10.617, 11.07, 12.325], [11.454, 1.401, 2.583], [3.441, 10.196, 11.24], [0.426, 10.436, 9.13], [1.455, 0.252, 1.73], [4.256, 7.924, 8.517], [1.359, 3.924, 12.599], [7.195, 1.282, 13.209], [3.814, 12.495, 11.59], [0.14, 3.656, 9.479], [11.117, 9.448, 8.854], [3.638, 4.952, 10.579], [1.292, 7.914, 0.333], [3.772, 5.175, 14.24], [7.353, 9.974, 5.503], [12.195, 13.643, 6.019], [12.071, 6.063, 13.832], [1.195, 6.436, 4.511], [2.86, 7.134, 10.313], [7.02, 11.537, 13.443], [13.402, 11.066, 10.676], [6.364, 11.037, 8.94], [12.227, 13.325, 0.302], [14.365, 11.41, 2.165], [2.288, 4.751, 7.198], [4.745, 7.972, 3.866], [9.51, 0.821, 1.359], [10.742, 11.89, 1.438], [12.034, 1.842, 10.935], [11.967, 8.491, 2.103], [10.277, 9.419, 13.941], [4.14, 4.93, 5.74], [2.338, 13.309, 3.174], [13.938, 10.273, 7.066], [13.171, 7.996, 12.778], [13.461, 7.004, 9.506], [4.087, 2.845, 2.446], [2.231, 9.978, 4.866], [4.641, 12.925, 5.482], [5.749, 4.493, 2.92], [10.709, 2.247, 4.741], [2.21, 14.021, 14.331], [12.65, 13.87, 3.841], [14.314, 3.114, 14.102], [7.033, 11.997, 1.107], [10.118, 6.168, 4.394], [11.953, 7.595, 4.328], [6.085, 8.027, 5.928], [9.603, 7.664, 12.447], [7.527, 9.524, 10.296], [8.83, 6.393, 1.191], [2.436, 1.103, 7.652], [7.612, 3.275, 3.62], [13.091, 4.833, 10.486], [4.679, 8.689, 13.921], [8.614, 2.9, 12.223], [5.133, 10.064, 2.94], [5.904, 2.896, 8.33], [8.713, 13.604, 10.879], [7.841, 6.779, 13.747], [10.834, 2.565, 12.86], [13.493, 0.145, 11.522], [3.576, 1.01, 13.382], [10.049, 4.391, 1.023], [2.081, 1.868, 11.759], [5.161, 4.774, 12.374], [10.139, 4.373, 7.8]]}}, "run_times": ["melt and quench on a learned NEP in LAMMPS, and an anneal on PET-MAD-S 1.6, 6 runs (97 to 104 atoms): 795 to 1,091 s each on 4 vCPUs (AMD EPYC, Intel Xeon).", "r²SCAN+rVV10 relaxation in VASP, 6 runs (97 to 104 atoms): 626 to 3,206 s each on 16 vCPUs (AMD EPYC, Intel Xeon).", "r²SCAN response to a field in VASP, 4 runs (98 to 104 atoms): 1,360 to 2,953 s each on 16 vCPUs (AMD EPYC, Intel Xeon).", "r²SCAN+rVV10 force constants in VASP, 4 runs (98 to 104 atoms): 493 to 861 s each on 16 vCPUs (AMD EPYC, Intel Xeon).", "r²SCAN+rVV10 elastic constants in VASP, with no result: 1,442 s on 16 vCPUs (AMD EPYC).", "HSE06 levels in VASP, 4 runs (98 to 104 atoms): 218 to 396 s each on 16 vCPUs (AMD EPYC).", "r²SCAN optical spectrum in VASP, 4 runs (98 to 104 atoms): 416 to 810 s each on 16 vCPUs (AMD EPYC, Intel Xeon).", "r²SCAN+rVV10 elastic constants in VASP, 5 runs (97 to 103 atoms): 1,001 to 1,856 s each on 16 vCPUs (AMD EPYC)."]}